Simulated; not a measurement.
{"series": "Loss of an alkene from NEtMe in M(NEtMe), in the gas", "what_changes": "the central atom, M", "about": "These values are gathered from the members' own records, and the series may have further members that aren't given here. A pair of members is compared in the methods that have both. The methods disagree on it if two put it in opposite orders, each by more than any stated margin, and it's otherwise too close to tell if one is within that margin. Signs are counted likewise. A percentage is null where the mean size is within the margin. Agreement between methods doesn't show that they're right.", "quantities": [{"quantity": "the reaction's enthalpy at 298 K, in kJ/mol", "methods_and_checks": ["Single points, in Gaussian bases, on PBE0-D3(BJ) structures, with shared vibrational and spin–orbit terms. CCSD(T) is in a triple-zeta basis, with MP2's correction to quadruple zeta. A member may never have been made. The check that follows covers only the members that are marked as within it. On 16 measured enthalpies of reductive elimination (of H2, CH4, SiH4 or a halogen, mostly from groups 13 and 14), ωB97M-V is off by a mean of 11 kJ/mol (3.7%), and passes the marks that were set beforehand."], "members": [{"member": "Li(NEtMe)", "ωB97M-V": 86.5, "PBE0-D3(BJ)": 103.9, "r²SCAN-D4": 95.9, "ωB97M(2)": 88.6, "CCSD(T)": 83.5}, {"member": "Cu(NEtMe)", "note": "The DFT code warned of the saddle in ωB97M-V (changed spin), so that method's value is less sure. Its own record has more doubts.", "ωB97M-V": 80.0, "PBE0-D3(BJ)": 94.9, "r²SCAN-D4": 88.9, "ωB97M(2)": 84.5, "CCSD(T)": 83.4}, {"member": "Ag(NEtMe)", "note": "The DFT code warned of the saddle in ωB97M-V (changed spin), so that method's value is less sure. Its own record has more doubts.", "ωB97M-V": 83.0, "PBE0-D3(BJ)": 98.1, "r²SCAN-D4": 92.8, "ωB97M(2)": 86.9, "CCSD(T)": 82.8}, {"member": "Ga(NEtMe)", "ωB97M-V": 80.8, "PBE0-D3(BJ)": 96.8, "r²SCAN-D4": 89.5, "ωB97M(2)": 84.3, "CCSD(T)": 79.2}, {"member": "In(NEtMe)", "ωB97M-V": 82.7, "PBE0-D3(BJ)": 98.6, "r²SCAN-D4": 91.7, "ωB97M(2)": 86.4, "CCSD(T)": 81.1}], "agreement": {"margin": 4.0, "all methods": {"on_each_member's_sign": {"agree": 5, "disagree": 0}, "on_each_pair's_order": {"agree": 1, "disagree": 0, "too_close_to_tell": 9}}, "PBE0-D3(BJ) against ωB97M-V": {"on_each_member's_sign": {"agree": 5, "disagree": 0}, "on_each_pair's_order": {"agree": 2, "disagree": 0, "too_close_to_tell": 8}, "mean_difference": 15.9, "mean_absolute_difference_as_percent_of_the_mean_size": 19.2, "mean_absolute_difference_in_changes_between_members_as_percent_of_their_mean_size": null}, "r²SCAN-D4 against ωB97M-V": {"on_each_member's_sign": {"agree": 5, "disagree": 0}, "on_each_pair's_order": {"agree": 2, "disagree": 0, "too_close_to_tell": 8}, "mean_difference": 9.16, "mean_absolute_difference_as_percent_of_the_mean_size": 11.1, "mean_absolute_difference_in_changes_between_members_as_percent_of_their_mean_size": null}, "ωB97M(2) against ωB97M-V": {"on_each_member's_sign": {"agree": 5, "disagree": 0}, "on_each_pair's_order": {"agree": 2, "disagree": 0, "too_close_to_tell": 8}, "mean_difference": 3.54, "mean_absolute_difference_as_percent_of_the_mean_size": 4.3, "mean_absolute_difference_in_changes_between_members_as_percent_of_their_mean_size": null}, "CCSD(T) against ωB97M-V": {"on_each_member's_sign": {"agree": 5, "disagree": 0}, "on_each_pair's_order": {"agree": 1, "disagree": 0, "too_close_to_tell": 9}, "mean_difference": -0.6, "mean_absolute_difference_as_percent_of_the_mean_size": 2.4, "mean_absolute_difference_in_changes_between_members_as_percent_of_their_mean_size": null}}}, {"quantity": "the saddle point's enthalpy over the separate reactants at 298 K, in kJ/mol", "methods_and_checks": ["Single points, in Gaussian bases, on PBE0-D3(BJ) structures, with shared vibrational and spin–orbit terms. CCSD(T) is in a triple-zeta basis, with MP2's correction to quadruple zeta. A member may never have been made. The check that follows covers only the members that are marked as within it. A check on 9 measured activation energies (of β-hydride elimination from alkyls of B, Al and Ga, and of the decay of SiH4, Si2H6 and GeH4) missed its marks, as only 5 gave a saddle in PBE0. With ωB97M-V added for such saddles, 9 of the same cases give one, and ωB97M-V is off by a mean of 10 kJ/mol (6.3%), and most on Si2H6, whose saddle lies under its products. Its changes between like molecules are 83% off, and too few are clear for a verdict."], "members": [{"member": "Cu(NEtMe)", "note": "The DFT code warned of the saddle in ωB97M-V (changed spin), so that method's value is less sure. The DFT code warned of the saddle in ωB97M(2) (changed spin), so that method's value is less sure. The DFT code warned of the saddle in r²SCAN-D4 (changed spin, unstable start), so that method's value is less sure.", "ωB97M-V": 232.7, "PBE0-D3(BJ)": 208.5, "r²SCAN-D4": 197.5, "ωB97M(2)": 230.4, "CCSD(T)": 219.4}, {"member": "Ag(NEtMe)", "note": "The DFT code warned of the saddle in ωB97M-V (changed spin), so that method's value is less sure. The DFT code warned of the saddle in ωB97M(2) (changed spin), so that method's value is less sure. The DFT code warned of the saddle in r²SCAN-D4 (changed spin), so that method's value is less sure.", "ωB97M-V": 220.8, "PBE0-D3(BJ)": 194.3, "r²SCAN-D4": 184.8, "ωB97M(2)": 216.7, "CCSD(T)": 203.2}], "agreement": {"margin": 4.0, "all methods": {"on_each_member's_sign": {"agree": 2, "disagree": 0}, "on_each_pair's_order": {"agree": 1, "disagree": 0}}, "PBE0-D3(BJ) against ωB97M-V": {"on_each_member's_sign": {"agree": 2, "disagree": 0}, "on_each_pair's_order": {"agree": 1, "disagree": 0}, "mean_difference": -25.3, "mean_absolute_difference_as_percent_of_the_mean_size": 11.2, "mean_absolute_difference_in_changes_between_members_as_percent_of_their_mean_size": 19.3}, "r²SCAN-D4 against ωB97M-V": {"on_each_member's_sign": {"agree": 2, "disagree": 0}, "on_each_pair's_order": {"agree": 1, "disagree": 0}, "mean_difference": -35.6, "mean_absolute_difference_as_percent_of_the_mean_size": 15.7, "mean_absolute_difference_in_changes_between_members_as_percent_of_their_mean_size": 6.7}, "ωB97M(2) against ωB97M-V": {"on_each_member's_sign": {"agree": 2, "disagree": 0}, "on_each_pair's_order": {"agree": 1, "disagree": 0}, "mean_difference": -3.2, "mean_absolute_difference_as_percent_of_the_mean_size": 1.4, "mean_absolute_difference_in_changes_between_members_as_percent_of_their_mean_size": 15.1}, "CCSD(T) against ωB97M-V": {"on_each_member's_sign": {"agree": 2, "disagree": 0}, "on_each_pair's_order": {"agree": 1, "disagree": 0}, "mean_difference": -15.5, "mean_absolute_difference_as_percent_of_the_mean_size": 6.8, "mean_absolute_difference_in_changes_between_members_as_percent_of_their_mean_size": 36.1}}}]}